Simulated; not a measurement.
{"formula": "Rb3Nb5O14", "space_group": "P31m", "property": "relaxed structure and formation energy", "method": {"name": "r²SCAN", "program": "dft", "known_error": "On oxides and halides in our tests, it missed measured formation enthalpies by 0.07 eV per atom and volumes by 1% on average. Its competing phases and elements may have used any of our builds. Put on one zero, their energies agreed within 0.13 meV per atom in nine of ten, but about one magnetic run in fifty ended in another state."}, "notes": ["The hull is built from a list of measured and predicted phases of these elements, in the same method. Most of those were relaxed by a learned potential and then loosely by DFT, which in a few left the potential's cell as it was.", "In our tests the cohesive energies of 22 transition metals missed by 0.4 eV per atom on average, and a compound carries its elements' errors in proportion.", "A label such as Nb1 counts that element's sites, in the structure's order.", "The formation energy is relative to bcc Rb, bcc Nb and O₂ molecules.", "Our list of phases has no other structure of this formula, so none was compared.", "In a wide-gap oxide of Ti, V, Nb, Ta, Mo or W, the gap in r²SCAN is typically 0 to 15% below the measured edge of absorption, by our tests."], "caution": "Some of these results are doubtful; see the notes after them.", "values": {"formation_energy_eV_per_atom": -2.782, "energy_above_hull_meV_per_atom": 13, "cohesive_energy_eV_per_atom": 6.15, "band_gap_eV": 3.05, "gap_is_direct": false, "least_direct_gap_eV": 3.54, "density_g_per_cm3": 4.73, "volume_Å3_per_atom": 15.09, "magnetic_order": "none", "dimensions_of_bonding": 3, "is_polar": true, "nearest_neighbours_Å": {"Nb–O": 1.8, "Rb–O": 2.84}, "neighbours": {"Rb": "14 O at 2.84 to 3.56 Å [1 more O at 3.76 Å]", "Nb1": "5 O (1 at 1.85, 3 at 1.88 and 1 at 2.20 Å) [NbO₅ trigonal bipyramid]", "Nb2": "6 O at 1.80 to 2.25 Å [NbO₆ octahedron, uneven bonds, angles 81 to 98°]", "O1": "2 Nb at 1.85 and 2.20 Å (180° apart) and 3 Rb at 3.04 Å", "O2": "2 Nb at 1.95 Å (146° apart) and 2 Rb at 2.84 and 3.00 Å", "O3": "2 Nb at 1.80 and 2.25 Å (174° apart) and 2 Rb at 3.24 Å", "O4": "2 Nb at 1.88 and 2.05 Å (167° apart) and 4 Rb at 3.11 to 3.56 Å"}, "shortest_distances_of_other_pairs_Å": {"Rb–Nb": 3.63, "Nb–Nb": 3.74}, "lowest_mixture_of_other_formulas": [{"formula": "RbNb3O8", "space_group": "Cmcm", "share_of_atoms": 0.545, "formation_energy_eV_per_atom": -2.852, "structure_is_by_analogy": true}, {"formula": "RbNbO3", "space_group": "P-1", "share_of_atoms": 0.455, "formation_energy_eV_per_atom": -2.728, "structure_is_from": "the Materials Project"}], "energy_above_that_mixture_meV_per_atom": 13}, "structure": {"cell": {"a": 9.727, "c": 4.052}, "sites": [["Rb", "3c", 0.3816, 0, 0], ["Nb", "2b", "1/3", "2/3", 0.5084], ["Nb", "3c", 0.7782, 0, 0.5196], ["O", "2b", "1/3", "2/3", 0.9647], ["O", "3c", 0.1654, 0, 0.4717], ["O", "3c", 0.7682, 0, 0.9641], ["O", "6d", 0.1702, 0.7153, 0.4599]], "relaxed_in": "r²SCAN", "before_relaxation": {"source": "a guess, made by putting other elements into another crystal's structure, and relaxing or resizing it with learned potentials", "space_group": "P31m", "cell": {"a": 9.205, "c": 5.541}, "sites": [["Rb", "3c", 0.3856, 0, 0], ["Nb", "2b", "1/3", "2/3", 0.4797], ["Nb", "3c", 0.7704, 0, 0.4899], ["O", "2b", "1/3", "2/3", 0.7995], ["O", "3c", 0.1735, 0, 0.4235], ["O", "3c", 0.747, 0, 0.8021], ["O", "6d", 0.166, 0.7065, 0.3616]]}}, "notes_on_the_results": {"notes": ["DFT reaches this structure both by itself and after a learned potential has taken the relaxation's first steps. No distortion of lower symmetry was looked for, except any that an order of spins or orbitals brings, so the crystal may be unstable against one.", "The crystal's relaxation moved far from the starting structure.", "Through its 5 O, Nb1 shares corners with 5 Nb (Nb–O–Nb 167 to 180°). Through its 6 O, Nb2 shares corners with 6 Nb (Nb–O–Nb 146 to 174°). That count leaves out Rb.", "No moments survive from a start with parallel spins.", "The band gap is indirect, from L to Γ. The least direct gap lies at L."]}, "run_times": {"relaxation_and_ground_state": ["The learned potential PET-MAD, first guess at the structure, which DFT may not use (22 atoms): 41 s on 4 vCPUs (AMD EPYC).", "r²SCAN single point, 3 runs (22 atoms): from 29 s (144 k-points) to 51 s (54 k-points, spin-polarised) on 4 vCPUs (Intel Xeon), summing to 2.1 min.", "r²SCAN relaxation (22 atoms, 54 k-points, 8 steps): 20 s on 16 vCPUs (AMD EPYC).", "r²SCAN relaxation, 2 runs (22 atoms): 15 s (20 k-points, 2 steps) and 41 s (24 k-points, 12 steps) on 4 vCPUs (Intel Xeon).", "r²SCAN single point with band energies (22 atoms, 54 k-points, bands at 34 k-points): 7 s on 16 vCPUs (AMD EPYC).", "r²SCAN single point with band energies (22 atoms, 54 k-points, bands at 9 k-points): 28 s on 4 vCPUs (Intel Xeon).", "Together these used 24 vCPU-minutes."]}}